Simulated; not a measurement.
{"material": "amorphous Sb₅₆Ge₈S₃₆", "nominal_atomic_percent": {"Ge": 8.0, "S": 36.0, "Sb": 56.0}, "how_its_cells_were_made": "A learned potential (a NEP) cooled 6 melts of about 100 atoms (starting temperature 1200 K) at 0.7 K/ps, under 0.3 GPa, and another, PET-MAD, annealed them. VASP, in r²SCAN+rVV10 without spin, then relaxed each glass's atoms and volume at 0 K. The melts were cooled under a load, which was chosen to bring six trial glasses near their measured densities. So fast a quench leaves more disorder than a real glass has, and the composition may really crystallise or unmix.", "cell": "Number 4 of 6. One cell's values scatter about the glass's.", "atoms_in_the_cell": {"Ge": 8, "S": 36, "Sb": 56}, "structure": {"method": "A learned potential's quench, last relaxed in r²SCAN+rVV10 by our DFT code.", "cubic_cell_side_angstrom": 14.149, "positions_angstrom": {"Ge": [[1.66, 5.44, 10.43], [3.62, 12.52, 8.07], [13.89, 8.55, 9.88], [3.74, 11.24, 4.29], [9.56, 0.76, 13.45], [11.17, 6.08, 1.74], [12.39, 0.81, 1.73], [6.11, 1.17, 12.5]], "S": [[12.68, 8.45, 8.02], [10.45, 7.41, 10.46], [12.8, 1.67, 12.13], [6.27, 0.23, 3.57], [3.83, 2.46, 5.32], [6.69, 5.28, 14.14], [6.05, 11.14, 1.63], [8.98, 4.37, 9.02], [3.09, 4.87, 0.69], [2.22, 5.76, 8.34], [6.94, 11.4, 8.8], [1.45, 12.52, 7.49], [11.86, 6.58, 5.31], [4.2, 12.89, 5.86], [13.35, 9.96, 11.48], [7.39, 2.86, 11.66], [9.91, 2.84, 14.13], [6.04, 13.87, 10.76], [9.78, 4.68, 2.96], [8.35, 8.4, 7.47], [6.94, 8.7, 13.06], [13.31, 13.12, 3.09], [13.78, 6.44, 10.94], [7.49, 3.0, 5.28], [1.68, 9.23, 9.07], [9.71, 10.77, 12.15], [9.98, 0.86, 3.51], [3.04, 9.69, 12.91], [9.77, 6.95, 0.18], [3.04, 6.44, 11.75], [7.45, 0.26, 14.14], [11.01, 13.54, 0.33], [0.48, 0.34, 0.74], [1.39, 3.26, 10.46], [9.69, 0.32, 11.27], [4.21, 1.68, 13.31]], "Sb": [[8.75, 9.66, 9.74], [5.23, 3.97, 1.49], [11.25, 12.51, 11.43], [10.96, 11.42, 8.75], [1.35, 1.73, 7.46], [1.62, 7.81, 3.08], [9.33, 13.62, 7.92], [4.92, 4.8, 11.39], [8.71, 5.72, 11.11], [9.44, 12.64, 3.83], [12.99, 3.62, 4.26], [7.33, 7.45, 0.99], [4.45, 7.92, 2.25], [4.75, 10.33, 9.36], [1.66, 4.04, 2.52], [0.47, 4.42, 6.83], [1.68, 8.13, 6.74], [11.75, 0.15, 6.47], [2.04, 10.53, 0.82], [9.26, 8.81, 3.45], [12.11, 8.17, 3.3], [7.31, 2.53, 9.2], [11.06, 3.17, 6.32], [0.96, 2.28, 12.77], [2.78, 5.55, 4.72], [12.49, 10.39, 1.15], [7.65, 11.98, 6.21], [11.74, 8.68, 13.04], [6.95, 11.18, 13.46], [0.05, 7.1, 13.46], [4.72, 3.88, 8.59], [13.08, 4.66, 0.36], [9.6, 5.58, 5.23], [0.21, 12.38, 13.67], [9.65, 11.02, 1.48], [0.21, 12.58, 9.61], [4.57, 8.37, 6.81], [7.84, 2.09, 3.01], [1.3, 10.19, 4.71], [12.43, 4.21, 8.67], [6.31, 7.07, 10.19], [12.07, 11.88, 4.77], [13.12, 0.91, 8.89], [10.98, 6.64, 8.09], [6.24, 6.09, 7.45], [4.32, 11.64, 12.05], [5.67, 9.36, 4.38], [11.42, 3.7, 12.34], [2.73, 1.46, 3.35], [2.03, 13.83, 11.56], [0.2, 1.2, 4.84], [3.99, 0.68, 9.6], [9.67, 9.92, 6.12], [5.86, 1.11, 5.82], [5.5, 5.74, 3.78], [4.01, 12.49, 1.83]]}}, "density": {"method": "The volume that VASP's r²SCAN+rVV10 gave after the learned potential's quench.", "known_error": "It was about 4% under the measured density in 32 chalcogenide glasses and films.", "g_per_cm3": 5.01}, "thermal_conductivity": {"method": "Calculated by the harmonic theory of Allen and Feldman, in r²SCAN+rVV10 without spin, by our plane-wave PAW DFT code. That relaxed the cell's atoms again at its volume, to 0.003 eV/Å, and found its force constants by perturbation theory, at 300 eV and Γ. They were interpolated to 4×4×4 wavevectors. The long-ranged forces of the Born charges are left out in this cell, where the filled and empty levels at that k-point, which may be a defect's, lie within 0.5 eV, and the levels there are smeared by 0.05 eV. A mode's diffusivity sums its couplings to the others by the heat flux, and we gave that sum's delta function a Gaussian's standard deviation of 0.42 meV, which is four spacings of the lower half of the modes. The modes have Bose–Einstein statistics, and the structure is frozen at every temperature. Anharmonicity, the long free paths of sound waves, any electrons' heat and a film's interfaces are left out.", "known_error": "It usually reads low, and it failed its check on changes. For about 35 chalcogenide glasses and films at room temperature, it gave a median of about 0.75 of the measured value, and 0.6 to 1.15 for eight in ten. Most bulk selenides read about 0.7, as did Ge₂Sb₂Te₅, the best-measured film, while one laboratory's films and two Te-rich glasses mostly read high. It followed the changes among bulk Ge–Ga–Se glasses, but among like tellurides it did worse than assuming none. Other temperatures are unchecked, and many such glasses soften or crystallise below 600 K.", "at_300_k_w_per_m_k": 0.161, "along_x_y_and_z_at_300_k_w_per_m_k": [0.157, 0.155, 0.172], "by_temperature_w_per_m_k": {"100 K": 0.145, "150 K": 0.154, "200 K": 0.158, "250 K": 0.16, "300 K": 0.161, "400 K": 0.163, "500 K": 0.163, "600 K": 0.164}}, "run_times": ["r²SCAN+rVV10 relaxation, perturbation theory and Allen–Feldman sums in our DFT code (100 atoms): 662 s on 16 vCPUs (AMD EPYC)."]}